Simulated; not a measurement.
{"formula": "Y4Co3Cu", "space_group": "Pmm2", "property": "electric field gradients and quadrupole couplings", "method": {"name": "r²SCAN", "program": "dft", "known_error": "In our tests on 74 crystals, none a known magnet or with a U, 83 quadrupole couplings lay typically 10% from the measured ones, but small ones can be far off, and in four salts with nearly degenerate d orbitals Fe's Mössbauer splittings were mostly 1.6 to 3 times too large."}, "notes": ["The gradients are for atoms at rest. Vzz is the tensor's principal value of largest size. A coupling is the size of eQVzz/h, for the isotope's tabulated quadrupole moment Q (Stone, IAEA, INDC(NDS)-0833, 2021). A site's number counts its element's sites in the structure's order.", "The gradients are those of the magnetic state, whose order, uneven filling of the orbitals or slight distortion can give a site a gradient or an asymmetry that the structure's symmetry forbids. Where it makes a site's atoms differ, the largest is given. An NQR line leaves out the hyperfine field of that order, which would split it.", "The remaining notes are on the crystal's structure and ground state.", "r²SCAN puts the magnetic metals Cr, Fe and Co too low in energy beside many of their compounds, so one that has been made can seem unstable, most of all where that element is among its competing phases.", "r²SCAN can give a metal moments that are too large, or that the real one lacks, and can choose the wrong order."], "caution": "Some of these results are doubtful; see the notes after them.", "structure": {"cell": {"a": 3.92, "b": 4.054, "c": 10.605}, "sites": [["Y", "1a", 0, 0, 0], ["Y", "1b", 0, 0.5, 0.4975], ["Y", "1c", 0.5, 0, 0.2858], ["Y", "1d", 0.5, 0.5, 0.7797], ["Co", "1a", 0, 0, 0.6945], ["Co", "1b", 0, 0.5, 0.208], ["Co", "1c", 0.5, 0, 0.59], ["Cu", "1d", 0.5, 0.5, 0.0742]], "relaxed_in": "r²SCAN", "starting_structure": "a calculated one from the Alexandria database"}, "values": {"sites": {"Y1": {"Vzz_1e21_V_per_m2": -2.0, "asymmetry": 0.59}, "Y2": {"Vzz_1e21_V_per_m2": -1.89, "asymmetry": 0.93}, "Y3": {"Vzz_1e21_V_per_m2": 2.33, "asymmetry": 0.19}, "Y4": {"Vzz_1e21_V_per_m2": -1.62, "asymmetry": 0.48}, "Co1": {"Vzz_1e21_V_per_m2": -3.48, "asymmetry": 0.33, "isotope": "59Co", "quadrupole_coupling_size_MHz": 35.4, "highest_NQR_line_MHz": 7.49}, "Co2": {"Vzz_1e21_V_per_m2": 3.6, "asymmetry": 0.24, "isotope": "59Co", "quadrupole_coupling_size_MHz": 36.6, "highest_NQR_line_MHz": 7.79}, "Co3": {"Vzz_1e21_V_per_m2": -3.6, "asymmetry": 0.25, "isotope": "59Co", "quadrupole_coupling_size_MHz": 36.6, "highest_NQR_line_MHz": 7.79}, "Cu": {"Vzz_1e21_V_per_m2": 2.64, "asymmetry": 0.28, "Vzz_axis": "along b", "isotope": "63Cu", "quadrupole_coupling_size_MHz": 14.1, "highest_NQR_line_MHz": 7.12}}}, "ground_state": {"method": "r²SCAN", "program": "dft", "energy_above_hull_meV_per_atom": 54, "magnetic_order": "antiferromagnetic"}, "notes_on_the_results": {"notes": ["By Löwdin's projections, Cu's d orbitals hold 9.69 electrons, and dxy + dx²−y² − (dxz + dyz)/2 − dz² is −0.01, with z along the axis of Vzz. These counts move charge from anions to cations, so they compare only between sites with like neighbours, and to about 0.03 electron. A positive imbalance makes Vzz more positive, but uneven p orbitals, which aren't counted, often outweigh it.", "At Y1, Y2, Y3, Y4, Co1, Co2 and Co3, a coarser mesh of k-points may change the gradient by up to a quarter, or by 0.04 × 10²¹ V/m² where it is small.", "Where the asymmetry is near 1, Vzz's sign and axis say little.", "The remaining notes are on the crystal's structure and ground state.", "In its magnetic order, a distortion shifts atoms by up to 0.03 Å, which is averaged out in the structure that is given."]}, "run_times": {"this_property": ["r²SCAN single point with electric field gradients, 2 runs (16 atoms, spin-polarised): 1.7 min (264 k-points) and 3.4 min (528 k-points) on 16 vCPUs (AMD EPYC).", "r²SCAN single point (16 atoms, 270 k-points, spin-polarised): 2.0 min on 16 vCPUs (AMD EPYC).", "Together these used 1.9 vCPU-hours."]}}